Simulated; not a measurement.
{"formula": "Ta2IrS6", "space_group": "C2/m", "property": "Bader charges", "method": {"name": "r²SCAN+rVV10, with Bader's analysis of the density", "program": "our DFT code", "known_error": "In our tests on over 100 crystals, our DFT code's and VASP's mean charges of an element differed by 0.01 e in the median, and by about 0.3 e at most, in perchlorates, where our DFT code's match a calculation with all the electrons."}, "notes": ["Sites are numbered by element in the order of the structure's list, and are given only where an element's atoms differ by 0.05 e or more.", "A Bader charge is not an oxidation state: in a salt it's usually smaller, and in an alloy it also counts how the atoms share the space.", "Our own script averages the atoms' charges, and gives any maximum of the density on a bond between two like atoms of a non-metal or metalloid to those atoms.", "Electrons between the atoms, as in an electride, count as an atom's unless the density has a maximum there.", "The values leave out spin–orbit coupling."], "values": {"mean_charges_e": {"Ir": 0.44, "Ta": 2.08, "S": -0.77}, "charges_of_unlike_sites_e": {"S1": -0.74, "S2": -0.99, "S3": -0.56}, "mean_basin_volumes_Å3": {"Ir": 15.1, "Ta": 11.8, "S": 23.0}}, "structure": {"cell": {"a": 12.259, "b": 3.413, "c": 9.673, "beta": 119.26}, "sites": [["Ir", "2a", 0, 0, 0], ["Ta", "4i", 0.3461, 0, 0.6925], ["S", "4i", -0.0063, 0, 0.247], ["S", "4i", 0.322, 0, 0.4143], ["S", "4i", 0.3443, 0, 0.9356]], "relaxed_in": "r²SCAN+rVV10", "starting_structure": "a calculated one from the Alexandria database"}, "ground_state": {"method": "r²SCAN+rVV10", "program": "our DFT code", "energy_above_hull_meV_per_atom": 59, "magnetic_order": "none"}, "run_times": {"this_property": ["Our DFT code, r²SCAN+rVV10 single point with Bader charges (9 atoms, 480 k-points): 14 s on 16 vCPUs (AMD EPYC)."]}}